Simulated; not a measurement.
{"formula": "NH4Li(H2PO4)2", "space_group": "P2_1/c", "property": "Bader charges", "method": {"name": "r²SCAN+rVV10, with Bader's analysis of the density", "program": "our DFT code", "known_error": "In our tests on over 100 crystals, our DFT code's and VASP's mean charges of an element differed by 0.01 e in the median, and by about 0.3 e at most, in perchlorates, where our DFT code's match a calculation with all the electrons."}, "notes": ["Sites are numbered by element in the order of the structure's list, and are given only where an element's atoms differ by 0.05 e or more.", "A Bader charge is not an oxidation state: in a salt it's usually smaller, and in an alloy it also counts how the atoms share the space.", "Our own script averages the atoms' charges, and gives any maximum of the density on a bond between two like atoms of a non-metal or metalloid to those atoms.", "The remaining notes are on the crystal's structure and ground state.", "The gap in r²SCAN+rVV10 is typically 20 to 30% too narrow, by our tests."], "structure": {"cell": {"a": 7.692, "b": 12.565, "c": 7.468, "beta": 102.61}, "sites": [["Li", "4e", 0.166, 0.1012, 0.193], ["P", "4e", 0.1848, 0.1623, 0.5878], ["P", "4e", 0.2457, 0.5801, 0.4623], ["O", "4e", 0.0121, 0.108, 0.6221], ["O", "4e", 0.075, 0.5558, 0.3249], ["O", "4e", 0.1355, 0.2239, 0.0266], ["O", "4e", 0.2068, 0.6825, 0.5743], ["O", "4e", 0.2689, 0.1016, 0.4539], ["O", "4e", 0.3177, 0.0068, 0.0977], ["O", "4e", 0.3252, 0.1613, 0.7772], ["O", "4e", 0.394, 0.6183, 0.362], ["N", "4e", 0.3624, 0.6229, 0.9604], ["H", "4e", 0.0393, 0.0405, 0.6989], ["H", "4e", 0.0765, 0.7006, 0.5466], ["H", "4e", 0.2689, 0.1822, 0.8795], ["H", "4e", 0.3184, 0.6738, 0.0475], ["H", "4e", 0.3114, 0.5479, 0.9705], ["H", "4e", 0.3179, 0.6495, 0.8286], ["H", "4e", 0.4957, 0.0724, 0.1145], ["H", "4e", 0.4995, 0.1194, 0.5068]], "relaxed_in": "r²SCAN+rVV10", "starting_structure": "a calculated one from the Materials Project"}, "values": {"mean_charges_e": {"Li": 0.9, "P": 3.87, "O": -1.52, "N": -1.17, "H": 0.58}, "charges_of_unlike_sites_e": {"O1": -1.48, "O2": -1.57, "O3": -1.56, "O4": -1.47, "O5": -1.57, "O6": -1.57, "O7": -1.46, "O8": -1.48, "H1": 0.67, "H2": 0.66, "H3": 0.65, "H4": 0.5, "H5": 0.5, "H6": 0.5, "H7": 0.67, "H8": 0.52}, "mean_basin_volumes_Å3": {"Li": 3.0, "P": 2.8, "O": 17.0, "N": 15.2, "H": 2.0}}, "ground_state": {"method": "r²SCAN+rVV10", "program": "our DFT code", "energy_above_hull_meV_per_atom": 0, "magnetic_order": "none"}, "run_times": {"this_property": ["Our DFT code, r²SCAN+rVV10 single point with Bader charges (80 atoms, 60 k-points): 60 s on 16 vCPUs (AMD EPYC)."]}}